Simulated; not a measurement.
{"material": "Mo on ZnTe(110)", "family": "semiconductors under one contact", "design": {"semiconductor": "ZnTe", "face": "(110)", "contact": "Mo"}, "name": "Mo on ZnTe(110)", "semiconductor": "ZnTe", "semiconductor_face": "(110)", "contact": "Mo", "contact_structure": "bcc", "contact_space_group": "Im-3m", "spin": "none, so any magnetic order is left out", "terminating_element": null, "segregated_element": null, "method": "Periodic cells of alternating semiconductor and contact, each with two interfaces and its own orientation of the contact, which takes the strain. The learned potential PET-MAD chose each cell's endings and arrangement. Our DFT code then relaxed all but the semiconductor's middle in r²SCAN (PAW, 480 eV). A barrier joins r²SCAN's Fermi level to the bulk's HSE06 band edges through the electrostatic potential in that middle, with spin–orbit coupling in the valence edge. It and the interface energy are means of the cell's two interfaces. The interface energy is against the bulk semiconductor and the strained contact, whose strain energy is the learned potential's, at the chemical potentials given, which are in the middle of any range that is left free, and against the pure element for any added atoms. That with no reservoir has each cell at the potentials that favour it least, of those that the two crystals allow. A relaxation has settled once its forces are under 0.12 eV/Å and the next step promises under 0.03 eV, or once they are under 0.35 eV/Å and two steps have gained under 0.03 eV.", "check_against_measurements": {"summary": "The calculated electron barriers were compared with 84 published values, for cleanly laid metals and a few silicides on 16 semiconductors, and their difference between two semiconductors under one contact was 0.42 eV off (root mean square), or 0.38 eV without two partly finished cases. Diamond, SiC, GaN and ZnO were then set aside, as their barriers had been 0.6 to 1.2 eV off in separate checks of changing the contact, and on the other eleven it was 0.30 eV off, against 0.58 eV for predicting none, with barriers that were 0.16 eV too low on average, and nearly 0.4 eV on ZnS, ZnTe and CdTe. The difference between two contacts on one III–V crystal was worse than predicting none, and so was that between two nitrides or other such compounds on Si or Ge. On Ge, counting a later comparison, six of the seven contacts that were calculated under 0.35 eV measure 0.49 to 0.60. The ordered alloys, InAs, GaSb, AlSb, AlP, BP, BAs, BeTe, CdSe, the polar faces of CdS, compound contacts on any of these but Si and Ge, hole barriers, interface energies and the effect of changing the face are unchecked.", "properties": {"electron barrier": {"bar": "missed, with an error in a change of 0.42 eV, against a bar of 0.40 and 1.50 for predicting no change, once two partly finished cases are counted", "least_change_taken_as_resolved": "0.45 eV"}}, "failed": {"a barrier's change between two contacts on one III–V crystal": "an error in a change of 0.22 eV, against a bar of 0.40 and 0.17 for predicting no change", "a barrier's change between two nitrides or other such compounds on Si or Ge": "an error in a change of 0.36 eV, against a bar of 0.40 and 0.26 for predicting no change"}}, "notes": ["every interface is clean and at 0 K; the search lets the outer 3 to 4 Å of each crystal mix, which for a reactive metal can take up most or all of the contact, as that may be only 11 Å thick", "the search is short and can miss the lowest arrangement, and the barriers have no image lowering or band bending", "the k-mesh is shifted to leave out the zone's centre, so states at a band's very edge aren't sampled; a negative barrier means that the Fermi level lies in the band, and its size is rough", "VASP supplied the band edges' small steps from the k-mesh to the true extrema, and the spin–orbit shift"], "caution": "Some of these results are doubtful; see the notes after them.", "electron_barrier_eV": 0.97, "hole_barrier_eV": 0.99, "hse06_band_gap_eV": 1.96, "interface_energy_J_per_m2": 1.66, "interface_energy_with_no_reservoir_J_per_m2": 1.92, "values_are": "means over the cells", "cells_without_a_result": 0, "barrier_standard_error_eV": 0.21, "barrier_standard_error_is": "from the difference between a cell's two interfaces", "chemical_potentials_against_the_elements_eV": {"Zn": -0.57, "Te": -0.57, "Mo": 0.0}, "cells": [{"contact_face": "(100)", "contact_strains_percent": [2.9, -3.0], "area_angstrom2": 79.3, "formula": "Mo65Te41Zn36", "electron_barrier_eV": 1.18, "hole_barrier_eV": 0.78, "interface_energy_J_per_m2": 1.55, "rough_electron_barriers_at_the_semiconductors_upper_and_lower_faces_from_the_field_in_its_middle_eV": [0.65, 1.7], "depth_of_the_deepest_atom_whose_bonding_differs_from_the_bulks_angstrom": 4.8, "k_mesh": [4, 2, 1], "largest_force_eV_per_angstrom": 0.101, "relaxation_settled": true, "thickest_mixed_layer_angstrom": 0.0, "contact_atoms": 65, "contact_atoms_over_3.6_angstrom_from_the_semiconductors": 34, "structure_from_the_learned_potential": {"lattice_angstrom": [[0.0, 6.115, 0.0], [-12.971, 0.0, 0.0], [5.934, -1.213, 40.839]], "species": ["Mo", "Mo", "Mo", "Mo", "Mo", "Mo", "Mo", "Mo", "Mo", "Mo", "Mo", "Mo", "Mo", "Mo", "Mo", "Mo", "Mo", "Mo", "Mo", "Mo", "Mo", "Mo", "Mo", "Mo", "Zn", "Zn", "Mo", "Te", "Te", "Te", "Te", "Te", "Te", "Zn", "Te", "Te", "Zn", "Zn", "Te", "Zn", "Te", "Te", "Te", "Zn", "Zn", "Zn", "Te", "Te", "Te", "Zn", "Zn", "Zn", "Te", "Te", "Te", "Zn", "Zn", "Zn", "Te", "Te", "Te", "Zn", "Zn", "Zn", "Te", "Te", "Te", "Zn", "Zn", "Zn", "Te", "Te", "Te", "Zn", "Zn", "Zn", "Zn", "Zn", "Zn", "Te", "Te", "Te", "Zn", "Zn", "Te", "Te", "Zn", "Te", "Zn", "Zn", "Zn", "Te", "Te", "Te", "Te", "Te", "Te", "Te", "Te", "Zn", "Zn", "Zn", "Mo", "Mo", "Mo", "Mo", "Mo", "Mo", "Mo", "Mo", "Mo", "Mo", "Mo", "Mo", "Mo", "Mo", "Mo", "Mo", "Mo", "Mo", "Mo", "Mo", "Mo", "Mo", "Mo", "Mo", "Mo", "Mo", "Mo", "Mo", "Mo", "Mo", "Mo", "Mo", "Mo", "Mo", "Mo", "Mo", "Mo", "Mo", "Mo", "Mo"], "cartesian_positions_angstrom": [[-10.276, 0.117, -16.73], [-10.276, 3.168, -16.729], [-7.017, 0.118, -16.732], [-7.016, 3.168, -16.728], [-3.793, 0.112, -16.694], [-3.793, 3.181, -16.693], [-0.53, 3.181, -16.691], [-0.53, 0.112, -16.693], [-8.647, 4.697, -15.196], [-2.161, 1.648, -15.11], [-2.162, 4.703, -15.108], [-8.647, 1.64, -15.101], [-5.408, 1.649, -15.101], [-11.886, 1.65, -15.098], [-5.432, 4.704, -15.048], [-11.86, 4.705, -15.042], [-10.205, 0.085, -13.651], [-10.205, 3.198, -13.65], [-7.085, 0.084, -13.652], [-7.083, 3.203, -13.65], [-3.72, 0.153, -13.547], [-0.602, 0.157, -13.544], [-3.708, 3.134, -13.535], [-0.617, 3.135, -13.534], [-11.932, 4.69, -12.082], [-5.357, 4.694, -12.077], [-2.163, 4.766, -11.991], [-5.685, 1.641, -11.863], [-11.61, 1.638, -11.865], [-8.643, 4.702, -11.791], [-2.163, 1.631, -11.69], [-0.138, 4.69, -9.724], [-4.182, 4.687, -9.716], [-2.157, 3.091, -9.334], [-10.799, 1.712, -7.709], [-6.497, 1.71, -7.707], [-4.479, 0.1, -7.481], [-12.812, 0.098, -7.483], [-2.159, 1.423, -7.422], [-8.65, 0.471, -7.068], [0.0, 4.586, -5.405], [-8.647, 4.586, -5.405], [-4.324, 4.586, -5.405], [-10.809, 3.057, -5.405], [-6.486, 3.057, -5.405], [-2.162, 3.057, -5.405], [-10.809, 1.529, -3.243], [-6.486, 1.529, -3.243], [-2.162, 1.529, -3.243], [-8.647, 0.0, -3.243], [-4.324, 0.0, -3.243], [0.0, 0.0, -3.243], [-8.647, 4.586, -1.081], [-4.324, 4.586, -1.081], [0.0, 4.586, -1.081], [-6.486, 3.057, -1.081], [-2.162, 3.057, -1.081], [-10.809, 3.057, -1.081], [-6.486, 1.529, 1.081], [-2.162, 1.529, 1.081], [-10.809, 1.529, 1.081], [-4.324, 0.0, 1.081], [0.0, 0.0, 1.081], [-8.647, 0.0, 1.081], [-4.324, 4.586, 3.243], [0.0, 4.586, 3.243], [-8.647, 4.586, 3.243], [-2.162, 3.057, 3.243], [-10.809, 3.057, 3.243], [-6.486, 3.057, 3.243], [-2.162, 1.529, 5.405], [-10.809, 1.529, 5.405], [-6.486, 1.529, 5.405], [0.0, 0.0, 5.405], [-8.647, 0.0, 5.405], [-4.324, 0.0, 5.405], [-6.483, 3.061, 7.536], [-2.16, 3.06, 7.538], [-10.808, 3.051, 7.548], [-4.322, 4.579, 7.573], [-12.966, 4.583, 7.571], [-8.652, 4.58, 7.573], [-12.966, 0.02, 9.7], [-8.65, 0.016, 9.702], [-6.471, 1.489, 9.69], [-2.174, 1.491, 9.693], [-4.32, 6.073, 9.746], [-10.806, 1.553, 9.752], [-6.513, 3.169, 11.642], [-2.11, 3.154, 11.662], [-10.804, 3.281, 11.733], [-0.062, 4.718, 11.938], [-8.575, 4.709, 11.941], [-4.312, 4.577, 11.96], [-1.135, 1.949, 14.398], [-7.523, 1.949, 14.402], [-10.814, 1.994, 14.455], [-4.329, 1.896, 14.502], [-10.804, 5.048, 14.7], [-1.195, 5.004, 14.796], [-7.461, 5.0, 14.805], [-4.329, 4.994, 14.796], [-12.422, 3.401, 16.254], [-9.204, 3.399, 16.26], [-12.422, 0.507, 16.272], [-9.198, 0.513, 16.276], [-5.97, 0.49, 16.289], [-2.686, 0.49, 16.287], [-2.691, 3.386, 16.288], [-5.961, 3.386, 16.294], [-4.329, 5.006, 17.753], [-1.079, 5.015, 17.764], [-7.578, 5.015, 17.771], [-10.814, 5.024, 17.792], [-4.328, 1.95, 17.822], [-10.812, 1.965, 17.824], [-1.096, 1.959, 17.833], [-7.557, 1.958, 17.841], [-12.44, 3.5, 19.399], [-9.188, 3.5, 19.399], [-12.438, 0.421, 19.397], [-2.707, 0.413, 19.402], [-5.954, 0.412, 19.405], [-9.189, 0.42, 19.405], [-5.954, 3.493, 19.414], [-2.709, 3.494, 19.399], [-1.085, 5.015, 20.941], [-10.812, 5.018, 20.954], [-7.576, 5.016, 20.957], [-4.333, 5.013, 20.941], [-1.083, 1.958, 20.957], [-10.813, 1.96, 20.961], [-7.578, 1.958, 20.973], [-4.334, 1.956, 20.952], [-2.711, 3.486, 22.541], [-12.429, 3.488, 22.589], [-9.197, 3.489, 22.582], [-5.962, 3.487, 22.594], [-2.71, 0.43, 22.566], [-12.44, 0.43, 22.57], [-9.197, 0.432, 22.586], [-5.951, 0.429, 22.574]]}, "structure_relaxed_in_r2scan": {"lattice_angstrom": [[0.0, 6.115, 0.0], [-12.971, 0.0, 0.0], [5.936, -1.234, 40.835]], "species": ["Mo", "Mo", "Mo", "Mo", "Mo", "Mo", "Mo", "Mo", "Mo", "Mo", "Mo", "Mo", "Mo", "Mo", "Mo", "Mo", "Mo", "Mo", "Mo", "Mo", "Mo", "Mo", "Mo", "Mo", "Zn", "Zn", "Mo", "Te", "Te", "Te", "Te", "Te", "Te", "Zn", "Te", "Te", "Zn", "Zn", "Te", "Zn", "Te", "Te", "Te", "Zn", "Zn", "Zn", "Te", "Te", "Te", "Zn", "Zn", "Zn", "Te", "Te", "Te", "Zn", "Zn", "Zn", "Te", "Te", "Te", "Zn", "Zn", "Zn", "Te", "Te", "Te", "Zn", "Zn", "Zn", "Te", "Te", "Te", "Zn", "Zn", "Zn", "Zn", "Zn", "Zn", "Te", "Te", "Te", "Zn", "Zn", "Te", "Te", "Zn", "Te", "Zn", "Zn", "Zn", "Te", "Te", "Te", "Te", "Te", "Te", "Te", "Te", "Zn", "Zn", "Zn", "Mo", "Mo", "Mo", "Mo", "Mo", "Mo", "Mo", "Mo", "Mo", "Mo", "Mo", "Mo", "Mo", "Mo", "Mo", "Mo", "Mo", "Mo", "Mo", "Mo", "Mo", "Mo", "Mo", "Mo", "Mo", "Mo", "Mo", "Mo", "Mo", "Mo", "Mo", "Mo", "Mo", "Mo", "Mo", "Mo", "Mo", "Mo", "Mo", "Mo"], "cartesian_positions_angstrom": [[-10.264, 0.122, -16.732], [-10.263, 3.177, -16.728], [-7.023, 0.122, -16.734], [-7.025, 3.177, -16.732], [-3.789, 0.117, -16.695], [-3.788, 3.185, -16.69], [-0.524, 3.183, -16.694], [-0.526, 0.117, -16.694], [-8.644, 4.708, -15.151], [-2.158, 1.649, -15.093], [-2.157, 4.705, -15.121], [-8.642, 1.649, -15.122], [-5.409, 1.654, -15.108], [-11.879, 1.654, -15.11], [-5.42, 4.708, -15.072], [-11.869, 4.708, -15.069], [-10.218, 0.102, -13.672], [-10.212, 3.191, -13.666], [-7.069, 0.099, -13.672], [-7.074, 3.195, -13.669], [-3.713, 0.154, -13.568], [-0.604, 0.154, -13.571], [-3.701, 3.137, -13.559], [-0.614, 3.136, -13.559], [-11.933, 4.699, -12.067], [-5.354, 4.698, -12.066], [-2.16, 4.761, -12.035], [-5.668, 1.649, -11.853], [-11.622, 1.65, -11.85], [-8.645, 4.71, -11.796], [-2.159, 1.637, -11.659], [-0.084, 4.656, -9.69], [-4.237, 4.651, -9.687], [-2.158, 3.139, -9.302], [-10.79, 1.715, -7.697], [-6.503, 1.715, -7.697], [-4.476, 0.107, -7.506], [-12.817, 0.107, -7.505], [-2.161, 1.429, -7.418], [-8.647, 0.476, -7.053], [0.0, 4.586, -5.405], [-8.647, 4.586, -5.405], [-4.324, 4.586, -5.405], [-10.809, 3.057, -5.405], [-6.486, 3.057, -5.405], [-2.162, 3.057, -5.405], [-10.809, 1.529, -3.243], [-6.486, 1.529, -3.243], [-2.162, 1.529, -3.243], [-8.647, 0.0, -3.243], [-4.324, 0.0, -3.243], [0.0, 0.0, -3.243], [-8.647, 4.586, -1.081], [-4.324, 4.586, -1.081], [0.0, 4.586, -1.081], [-6.486, 3.057, -1.081], [-2.162, 3.057, -1.081], [-10.809, 3.057, -1.081], [-6.486, 1.529, 1.081], [-2.162, 1.529, 1.081], [-10.809, 1.529, 1.081], [-4.324, 0.0, 1.081], [0.0, 0.0, 1.081], [-8.647, 0.0, 1.081], [-4.324, 4.586, 3.243], [0.0, 4.586, 3.243], [-8.647, 4.586, 3.243], [-2.162, 3.057, 3.243], [-10.809, 3.057, 3.243], [-6.486, 3.057, 3.243], [-2.162, 1.529, 5.405], [-10.809, 1.529, 5.405], [-6.486, 1.529, 5.405], [0.0, 0.0, 5.405], [-8.647, 0.0, 5.405], [-4.324, 0.0, 5.405], [-6.495, 3.077, 7.524], [-2.152, 3.077, 7.524], [-10.809, 3.041, 7.566], [-4.324, 4.582, 7.567], [-12.957, 4.596, 7.587], [-8.661, 4.596, 7.587], [-12.964, 0.016, 9.742], [-8.655, 0.016, 9.744], [-6.475, 1.497, 9.662], [-2.173, 1.498, 9.663], [-4.323, 6.097, 9.723], [-10.81, 1.562, 9.792], [-6.464, 3.288, 11.494], [-2.184, 3.288, 11.497], [-10.81, 3.356, 11.73], [-0.104, 4.723, 11.968], [-8.544, 4.721, 11.969], [-4.325, 4.678, 11.95], [-1.118, 1.928, 14.472], [-7.538, 1.929, 14.474], [-10.813, 1.991, 14.506], [-4.327, 1.868, 14.492], [-10.81, 5.036, 14.678], [-1.208, 4.994, 14.785], [-7.446, 4.991, 14.788], [-4.329, 4.99, 14.758], [-12.406, 3.41, 16.292], [-9.222, 3.413, 16.299], [-12.412, 0.467, 16.33], [-9.205, 0.474, 16.326], [-5.947, 0.457, 16.332], [-2.713, 0.45, 16.333], [-2.724, 3.39, 16.301], [-5.927, 3.397, 16.314], [-4.329, 4.992, 17.786], [-1.083, 5.0, 17.791], [-7.574, 4.998, 17.799], [-10.812, 5.005, 17.819], [-4.33, 1.936, 17.841], [-10.81, 1.944, 17.874], [-1.095, 1.941, 17.833], [-7.56, 1.942, 17.845], [-12.434, 3.478, 19.415], [-9.19, 3.478, 19.419], [-12.436, 0.414, 19.426], [-2.713, 0.413, 19.423], [-5.945, 0.412, 19.428], [-9.191, 0.415, 19.43], [-5.948, 3.473, 19.424], [-2.712, 3.473, 19.407], [-1.085, 5.001, 20.953], [-10.812, 5.004, 20.963], [-7.572, 5.003, 20.967], [-4.327, 5.0, 20.954], [-1.084, 1.945, 20.953], [-10.812, 1.945, 20.973], [-7.572, 1.944, 20.968], [-4.328, 1.944, 20.959], [-2.707, 3.475, 22.565], [-12.425, 3.474, 22.587], [-9.192, 3.476, 22.577], [-5.959, 3.474, 22.588], [-2.708, 0.417, 22.567], [-12.439, 0.417, 22.584], [-9.192, 0.42, 22.61], [-5.948, 0.416, 22.587]]}}, {"contact_face": "(110)", "contact_strains_percent": [-3.0, -3.0], "area_angstrom2": 52.9, "formula": "Mo48Te29Zn24", "electron_barrier_eV": 0.77, "hole_barrier_eV": 1.19, "interface_energy_J_per_m2": 1.69, "rough_electron_barriers_at_the_semiconductors_upper_and_lower_faces_from_the_field_in_its_middle_eV": [0.84, 0.7], "k_mesh": [4, 4, 1], "largest_force_eV_per_angstrom": 0.094, "relaxation_settled": true, "thickest_mixed_layer_angstrom": 0.0, "contact_atoms": 48, "contact_atoms_over_3.6_angstrom_from_the_semiconductors": 32, "structure_from_the_learned_potential": {"lattice_angstrom": [[4.324, 6.115, 0.0], [-4.324, 6.115, 0.0], [0.766, -4.241, 43.657]], "species": ["Mo", "Mo", "Mo", "Mo", "Mo", "Mo", "Mo", "Mo", "Mo", "Mo", "Mo", "Mo", "Mo", "Mo", "Mo", "Mo", "Zn", "Te", "Te", "Te", "Te", "Te", "Te", "Zn", "Zn", "Zn", "Zn", "Te", "Te", "Te", "Te", "Zn", "Zn", "Te", "Te", "Zn", "Zn", "Te", "Te", "Zn", "Zn", "Te", "Te", "Zn", "Zn", "Te", "Te", "Zn", "Zn", "Te", "Te", "Zn", "Zn", "Te", "Zn", "Zn", "Te", "Zn", "Te", "Zn", "Te", "Zn", "Zn", "Te", "Te", "Te", "Zn", "Te", "Te", "Mo", "Mo", "Mo", "Mo", "Mo", "Mo", "Mo", "Mo", "Mo", "Mo", "Mo", "Mo", "Mo", "Mo", "Mo", "Mo", "Mo", "Mo", "Mo", "Mo", "Mo", "Mo", "Mo", "Mo", "Mo", "Mo", "Mo", "Mo", "Mo", "Mo", "Mo", "Mo"], "cartesian_positions_angstrom": [[0.949, 5.024, -17.8], [-1.197, 9.564, -17.761], [0.919, 1.942, -17.744], [-3.384, 4.992, -17.746], [-1.252, 3.464, -17.739], [-1.232, 6.535, -17.718], [0.94, 8.055, -17.678], [3.105, 6.54, -17.657], [0.938, 3.517, -15.615], [3.115, 4.956, -15.576], [-1.176, 5.0, -15.577], [-1.286, 8.075, -15.451], [-1.175, 1.904, -15.333], [-3.359, 6.47, -15.349], [0.923, 6.553, -15.338], [0.958, 9.562, -15.33], [0.275, 4.917, -13.297], [0.973, 2.254, -13.251], [2.73, 6.091, -13.172], [-2.443, 4.952, -13.173], [0.055, 8.128, -13.152], [0.009, 4.704, -9.94], [-0.019, 10.815, -9.847], [-2.166, 3.48, -9.224], [2.152, 3.451, -9.207], [0.006, 6.082, -7.618], [-0.01, 12.187, -7.59], [2.164, 7.62, -7.558], [-2.172, 7.6, -7.548], [0.0, 10.701, -5.405], [0.0, 4.586, -5.405], [2.162, 3.057, -5.405], [-2.162, 3.057, -5.405], [-2.162, 7.643, -3.243], [2.162, 7.643, -3.243], [-4.324, 6.115, -3.243], [0.0, 6.115, -3.243], [0.0, 10.701, -1.081], [0.0, 4.586, -1.081], [-2.162, 9.172, -1.081], [-2.162, 3.057, -1.081], [-2.162, 7.643, 1.081], [2.162, 7.643, 1.081], [-4.324, 6.115, 1.081], [0.0, 6.115, 1.081], [0.0, 10.701, 3.243], [0.0, 4.586, 3.243], [-2.162, 9.172, 3.243], [-2.162, 3.057, 3.243], [-2.162, 7.643, 5.405], [2.162, 7.643, 5.405], [-4.324, 6.115, 5.405], [0.0, 6.115, 5.405], [-0.01, 4.56, 7.531], [2.158, 9.158, 7.551], [-2.155, 9.178, 7.559], [0.013, 10.709, 7.6], [-0.034, 6.059, 9.675], [2.14, 7.563, 9.689], [-4.277, 6.16, 9.736], [-2.13, 7.68, 9.769], [-2.15, 3.212, 11.558], [2.101, 3.254, 11.794], [-0.083, 4.68, 11.882], [0.054, 10.788, 11.989], [-2.119, 8.124, 14.483], [-3.399, 5.308, 14.524], [2.203, 8.622, 14.539], [1.823, 5.361, 14.691], [-0.451, 8.384, 16.718], [-0.449, 2.288, 16.741], [1.697, 3.726, 16.776], [-2.649, 6.786, 16.791], [-2.646, 3.878, 16.802], [-0.414, 5.337, 16.811], [1.694, 6.94, 16.813], [-0.508, 11.454, 16.816], [-0.45, 3.81, 19.004], [-0.455, 6.87, 19.005], [-0.471, 9.916, 19.028], [-0.466, 0.759, 19.038], [-2.615, 8.372, 19.051], [1.707, 8.421, 19.056], [-2.627, 5.34, 19.072], [1.701, 5.335, 19.08], [-2.621, 6.872, 21.333], [1.7, 3.812, 21.345], [-0.457, 5.341, 21.346], [-0.463, 11.454, 21.351], [1.701, 6.87, 21.342], [-0.459, 8.398, 21.348], [-0.457, 2.286, 21.35], [-2.621, 3.811, 21.335], [-2.615, 8.406, 23.646], [1.705, 5.34, 23.626], [-0.453, 6.874, 23.611], [-0.464, 0.757, 23.619], [1.696, 8.396, 23.634], [-0.464, 9.926, 23.628], [-0.458, 3.815, 23.63], [-2.623, 5.34, 23.627]]}, "structure_relaxed_in_r2scan": {"lattice_angstrom": [[4.324, 6.115, 0.0], [-4.324, 6.115, 0.0], [0.639, -4.392, 43.999]], "species": ["Mo", "Mo", "Mo", "Mo", "Mo", "Mo", "Mo", "Mo", "Mo", "Mo", "Mo", "Mo", "Mo", "Mo", "Mo", "Mo", "Zn", "Te", "Te", "Te", "Te", "Te", "Te", "Zn", "Zn", "Zn", "Zn", "Te", "Te", "Te", "Te", "Zn", "Zn", "Te", "Te", "Zn", "Zn", "Te", "Te", "Zn", "Zn", "Te", "Te", "Zn", "Zn", "Te", "Te", "Zn", "Zn", "Te", "Te", "Zn", "Zn", "Te", "Zn", "Zn", "Te", "Zn", "Te", "Zn", "Te", "Zn", "Zn", "Te", "Te", "Te", "Zn", "Te", "Te", "Mo", "Mo", "Mo", "Mo", "Mo", "Mo", "Mo", "Mo", "Mo", "Mo", "Mo", "Mo", "Mo", "Mo", "Mo", "Mo", "Mo", "Mo", "Mo", "Mo", "Mo", "Mo", "Mo", "Mo", "Mo", "Mo", "Mo", "Mo", "Mo", "Mo", "Mo", "Mo"], "cartesian_positions_angstrom": [[1.1, 5.213, -18.147], [-1.068, 9.78, -18.087], [1.041, 2.158, -18.141], [-3.255, 5.201, -18.121], [-1.135, 3.666, -18.07], [-1.101, 6.728, -18.052], [1.037, 8.243, -18.047], [3.23, 6.735, -18.034], [1.068, 3.68, -15.958], [3.252, 5.177, -15.835], [-1.019, 5.22, -15.911], [-1.179, 8.271, -15.817], [-1.084, 2.142, -15.825], [-3.228, 6.713, -15.782], [1.062, 6.75, -15.703], [1.066, 9.793, -15.709], [0.273, 4.98, -13.578], [0.703, 2.323, -13.581], [2.623, 5.934, -13.292], [-2.412, 5.188, -13.534], [0.211, 8.344, -13.527], [-0.012, 4.692, -9.907], [-0.005, 10.808, -9.882], [-2.171, 3.452, -9.204], [2.155, 3.459, -9.213], [-0.01, 6.054, -7.641], [-0.005, 12.164, -7.632], [2.158, 7.597, -7.534], [-2.172, 7.604, -7.539], [0.0, 10.701, -5.405], [0.0, 4.586, -5.405], [2.162, 3.057, -5.405], [-2.162, 3.057, -5.405], [-2.162, 7.643, -3.243], [2.162, 7.643, -3.243], [-4.324, 6.115, -3.243], [0.0, 6.115, -3.243], [0.0, 10.701, -1.081], [0.0, 4.586, -1.081], [-2.162, 9.172, -1.081], [-2.162, 3.057, -1.081], [-2.162, 7.643, 1.081], [2.162, 7.643, 1.081], [-4.324, 6.115, 1.081], [0.0, 6.115, 1.081], [0.0, 10.701, 3.243], [0.0, 4.586, 3.243], [-2.162, 9.172, 3.243], [-2.162, 3.057, 3.243], [-2.162, 7.643, 5.405], [2.162, 7.643, 5.405], [-4.324, 6.115, 5.405], [0.0, 6.115, 5.405], [-0.014, 4.546, 7.492], [2.14, 9.154, 7.572], [-2.145, 9.175, 7.584], [0.012, 10.734, 7.621], [-0.046, 6.049, 9.62], [2.121, 7.556, 9.689], [-4.265, 6.169, 9.809], [-2.113, 7.699, 9.785], [-2.262, 3.196, 11.593], [2.11, 3.252, 11.872], [-0.122, 4.597, 11.745], [0.024, 10.87, 12.08], [-1.973, 8.21, 14.467], [-3.229, 5.383, 14.57], [2.362, 8.654, 14.537], [1.266, 5.461, 14.665], [-0.433, 8.46, 16.788], [-0.426, 2.348, 16.805], [1.73, 3.821, 16.765], [-2.623, 6.9, 16.797], [-2.626, 3.909, 16.797], [-0.47, 5.403, 16.825], [1.738, 6.99, 16.826], [-0.461, 11.521, 16.806], [-0.441, 3.876, 19.024], [-0.438, 6.94, 19.032], [-0.469, 10.0, 19.014], [-0.454, 0.814, 19.028], [-2.597, 8.447, 19.081], [1.72, 8.484, 19.093], [-2.626, 5.407, 19.096], [1.687, 5.404, 19.094], [-2.616, 6.933, 21.323], [1.709, 3.874, 21.332], [-0.458, 5.403, 21.363], [-0.459, 11.517, 21.358], [1.713, 6.937, 21.328], [-0.453, 8.462, 21.362], [-0.449, 2.349, 21.363], [-2.619, 3.878, 21.322], [-2.614, 8.459, 23.657], [1.704, 5.399, 23.627], [-0.451, 6.934, 23.596], [-0.453, 0.813, 23.604], [1.706, 8.46, 23.642], [-0.468, 9.991, 23.612], [-0.456, 3.873, 23.611], [-2.625, 5.401, 23.637]]}}, {"contact_face": "(110)", "contact_strains_percent": [-3.0, -3.0], "area_angstrom2": 79.3, "formula": "Mo72Te40Zn39", "electron_barrier_eV": 0.96, "hole_barrier_eV": 1.0, "interface_energy_J_per_m2": 1.75, "rough_electron_barriers_at_the_semiconductors_upper_and_lower_faces_from_the_field_in_its_middle_eV": [1.31, 0.61], "k_mesh": [4, 4, 1], "largest_force_eV_per_angstrom": 0.105, "relaxation_settled": true, "thickest_mixed_layer_angstrom": 0.0, "contact_atoms": 72, "contact_atoms_over_3.6_angstrom_from_the_semiconductors": 48, "structure_from_the_learned_potential": {"lattice_angstrom": [[4.324, 6.115, 0.0], [-8.647, 6.115, 0.0], [-4.522, 2.195, 42.239]], "species": ["Mo", "Mo", "Mo", "Mo", "Mo", "Mo", "Mo", "Mo", "Mo", "Mo", "Mo", "Mo", "Mo", "Mo", "Mo", "Mo", "Mo", "Mo", "Mo", "Mo", "Mo", "Mo", "Mo", "Mo", "Te", "Te", "Zn", "Zn", "Zn", "Te", "Te", "Te", "Te", "Zn", "Zn", "Te", "Zn", "Te", "Zn", "Te", "Te", "Zn", "Zn", "Te", "Te", "Te", "Zn", "Zn", "Zn", "Te", "Te", "Te", "Zn", "Zn", "Zn", "Te", "Te", "Te", "Zn", "Zn", "Zn", "Te", "Te", "Te", "Zn", "Zn", "Zn", "Te", "Te", "Te", "Zn", "Zn", "Zn", "Te", "Te", "Te", "Zn", "Zn", "Zn", "Zn", "Zn", "Te", "Te", "Te", "Zn", "Zn", "Zn", "Zn", "Te", "Te", "Te", "Zn", "Zn", "Te", "Te", "Te", "Te", "Zn", "Zn", "Te", "Te", "Zn", "Zn", "Mo", "Mo", "Mo", "Mo", "Mo", "Mo", "Mo", "Mo", "Mo", "Mo", "Mo", "Mo", "Mo", "Mo", "Mo", "Mo", "Mo", "Mo", "Mo", "Mo", "Mo", "Mo", "Mo", "Mo", "Mo", "Mo", "Mo", "Mo", "Mo", "Mo", "Mo", "Mo", "Mo", "Mo", "Mo", "Mo", "Mo", "Mo", "Mo", "Mo", "Mo", "Mo", "Mo", "Mo", "Mo", "Mo", "Mo", "Mo"], "cartesian_positions_angstrom": [[-4.168, 11.407, -16.795], [-5.568, 6.306, -16.783], [0.9, 1.73, -16.756], [-1.983, 9.872, -16.751], [-0.521, 5.814, -16.736], [-2.68, 7.346, -16.735], [-1.267, 3.258, -16.723], [0.209, 8.359, -16.722], [-4.858, 8.837, -16.735], [1.597, 4.276, -16.717], [-3.443, 4.804, -16.711], [2.351, 6.839, -16.683], [-7.105, 5.765, -14.593], [3.049, 4.726, -14.524], [-6.295, 8.257, -14.508], [-1.187, 7.875, -14.506], [-4.882, 4.298, -14.487], [-1.944, 5.293, -14.488], [-3.431, 9.407, -14.488], [0.166, 3.752, -14.476], [-0.573, 1.199, -14.445], [-2.711, 2.812, -14.417], [0.899, 6.362, -14.402], [-4.062, 6.85, -14.386], [1.855, 3.579, -12.323], [-5.794, 6.298, -12.336], [-4.256, 11.517, -12.326], [-3.262, 4.565, -12.295], [-0.598, 5.354, -12.232], [-2.591, 8.066, -12.191], [2.182, 7.519, -12.101], [-4.215, 4.399, -9.747], [-4.259, 10.845, -9.718], [-2.187, 9.222, -9.705], [-2.111, 2.848, -9.667], [-0.202, 4.683, -9.636], [2.116, 3.42, -9.503], [-6.439, 7.676, -7.646], [-4.298, 6.075, -7.592], [-2.213, 7.672, -7.595], [2.168, 7.554, -7.51], [-8.587, 6.17, -7.482], [-0.074, 6.18, -7.459], [-4.324, 4.586, -5.405], [-4.324, 10.701, -5.405], [0.0, 4.586, -5.405], [-2.162, 9.172, -5.405], [-6.486, 9.172, -5.405], [-2.162, 3.057, -5.405], [-2.162, 7.643, -3.243], [-6.486, 7.643, -3.243], [-2.162, 1.529, -3.243], [-4.324, 6.115, -3.243], [-8.647, 6.115, -3.243], [0.0, 6.115, -3.243], [-4.324, 4.586, -1.081], [-4.324, 10.701, -1.081], [0.0, 4.586, -1.081], [-2.162, 9.172, -1.081], [-6.486, 9.172, -1.081], [-2.162, 3.057, -1.081], [-2.162, 7.643, 1.081], [-6.486, 7.643, 1.081], [-2.162, 1.529, 1.081], [-4.324, 6.115, 1.081], [-8.647, 6.115, 1.081], [0.0, 6.115, 1.081], [-4.324, 4.586, 3.243], [-4.324, 10.701, 3.243], [0.0, 4.586, 3.243], [-2.162, 9.172, 3.243], [-6.486, 9.172, 3.243], [-2.162, 3.057, 3.243], [-2.162, 7.643, 5.405], [-6.486, 7.643, 5.405], [-2.162, 1.529, 5.405], [-4.324, 6.115, 5.405], [-8.647, 6.115, 5.405], [0.0, 6.115, 5.405], [-2.173, 3.078, 7.537], [2.158, 3.084, 7.54], [-4.336, 4.574, 7.558], [-4.308, 10.685, 7.567], [-0.007, 4.591, 7.566], [-2.149, 9.091, 7.633], [-0.118, 6.253, 9.616], [-8.627, 6.145, 9.67], [-4.174, 6.157, 9.671], [-6.44, 7.591, 9.658], [2.151, 7.63, 9.708], [-2.176, 7.784, 9.892], [-2.327, 3.285, 11.62], [2.155, 3.07, 11.68], [-0.011, 4.565, 11.779], [-4.531, 4.614, 11.831], [-4.339, 10.709, 11.908], [-1.873, 7.438, 14.053], [-2.691, 10.338, 14.06], [3.573, 5.724, 14.134], [-6.578, 7.807, 14.127], [-2.616, 1.97, 14.13], [-4.087, 5.654, 14.146], [0.728, 5.116, 14.195], [-0.061, 7.476, 16.214], [2.142, 5.96, 16.293], [-5.789, 5.423, 16.298], [1.422, 3.438, 16.31], [-2.204, 9.036, 16.335], [-3.642, 3.921, 16.352], [-7.975, 6.985, 16.369], [-5.037, 8.007, 16.397], [-2.931, 6.44, 16.409], [-4.336, 10.542, 16.427], [-0.763, 4.91, 16.445], [-1.409, 2.429, 16.475], [-0.728, 9.517, 18.567], [-6.489, 7.492, 18.57], [0.696, 5.473, 18.577], [-5.791, 10.049, 18.594], [-2.898, 11.057, 18.599], [1.438, 7.995, 18.611], [-4.354, 5.956, 18.624], [-1.463, 6.994, 18.634], [3.584, 6.476, 18.643], [0.021, 2.906, 18.646], [-3.599, 8.501, 18.646], [-2.193, 4.434, 18.646], [-4.336, 10.549, 20.914], [-5.06, 8.006, 20.921], [-5.781, 5.456, 20.907], [2.145, 5.96, 20.911], [1.431, 3.413, 20.905], [-7.939, 6.978, 20.921], [-0.02, 7.493, 20.912], [-0.734, 4.944, 20.917], [-1.459, 2.398, 20.919], [-2.178, 9.028, 20.919], [-2.899, 6.47, 20.923], [-3.622, 3.922, 20.914], [-5.778, 10.042, 23.204], [-6.5, 7.493, 23.208], [-2.896, 11.06, 23.221], [0.706, 5.446, 23.191], [-0.01, 2.906, 23.192], [3.592, 6.468, 23.187], [-1.462, 6.983, 23.203], [-2.181, 4.438, 23.201], [1.426, 7.998, 23.19], [-3.617, 8.512, 23.203], [-4.342, 5.963, 23.201], [-0.742, 9.538, 23.195]]}, "structure_relaxed_in_r2scan": {"lattice_angstrom": [[4.324, 6.115, 0.0], [-8.647, 6.115, 0.0], [-4.513, 2.219, 42.232]], "species": ["Mo", "Mo", "Mo", "Mo", "Mo", "Mo", "Mo", "Mo", "Mo", "Mo", "Mo", "Mo", "Mo", "Mo", "Mo", "Mo", "Mo", "Mo", "Mo", "Mo", "Mo", "Mo", "Mo", "Mo", "Te", "Te", "Zn", "Zn", "Zn", "Te", "Te", "Te", "Te", "Zn", "Zn", "Te", "Zn", "Te", "Zn", "Te", "Te", "Zn", "Zn", "Te", "Te", "Te", "Zn", "Zn", "Zn", "Te", "Te", "Te", "Zn", "Zn", "Zn", "Te", "Te", "Te", "Zn", "Zn", "Zn", "Te", "Te", "Te", "Zn", "Zn", "Zn", "Te", "Te", "Te", "Zn", "Zn", "Zn", "Te", "Te", "Te", "Zn", "Zn", "Zn", "Zn", "Zn", "Te", "Te", "Te", "Zn", "Zn", "Zn", "Zn", "Te", "Te", "Te", "Zn", "Zn", "Te", "Te", "Te", "Te", "Zn", "Zn", "Te", "Te", "Zn", "Zn", "Mo", "Mo", "Mo", "Mo", "Mo", "Mo", "Mo", "Mo", "Mo", "Mo", "Mo", "Mo", "Mo", "Mo", "Mo", "Mo", "Mo", "Mo", "Mo", "Mo", "Mo", "Mo", "Mo", "Mo", "Mo", "Mo", "Mo", "Mo", "Mo", "Mo", "Mo", "Mo", "Mo", "Mo", "Mo", "Mo", "Mo", "Mo", "Mo", "Mo", "Mo", "Mo", "Mo", "Mo", "Mo", "Mo", "Mo", "Mo"], "cartesian_positions_angstrom": [[-4.168, 11.387, -16.802], [-5.587, 6.282, -16.772], [0.89, 1.71, -16.745], [-1.988, 9.847, -16.737], [-0.537, 5.788, -16.752], [-2.691, 7.318, -16.737], [-1.282, 3.244, -16.727], [0.194, 8.332, -16.728], [-4.868, 8.823, -16.72], [1.602, 4.252, -16.737], [-3.449, 4.775, -16.706], [2.34, 6.809, -16.701], [-7.104, 5.769, -14.574], [3.055, 4.695, -14.528], [-6.299, 8.253, -14.496], [-1.216, 7.829, -14.502], [-4.879, 4.255, -14.472], [-1.945, 5.256, -14.465], [-3.448, 9.383, -14.491], [0.182, 3.749, -14.503], [-0.581, 1.209, -14.465], [-2.722, 2.78, -14.411], [0.894, 6.352, -14.444], [-4.108, 6.812, -14.433], [1.836, 3.618, -12.302], [-5.796, 6.263, -12.3], [-4.291, 11.57, -12.337], [-3.23, 4.607, -12.266], [-0.591, 5.342, -12.225], [-2.599, 8.073, -12.179], [2.174, 7.53, -12.053], [-4.198, 4.398, -9.724], [-4.248, 10.875, -9.732], [-2.181, 9.238, -9.729], [-2.089, 2.843, -9.675], [-0.194, 4.692, -9.618], [2.128, 3.456, -9.505], [-6.429, 7.69, -7.64], [-4.293, 6.062, -7.614], [-2.216, 7.687, -7.588], [2.172, 7.556, -7.494], [-8.575, 6.17, -7.503], [-0.083, 6.186, -7.47], [-4.324, 4.586, -5.405], [-4.324, 10.701, -5.405], [0.0, 4.586, -5.405], [-2.162, 9.172, -5.405], [-6.486, 9.172, -5.405], [-2.162, 3.057, -5.405], [-2.162, 7.643, -3.243], [-6.486, 7.643, -3.243], [-2.162, 1.529, -3.243], [-4.324, 6.115, -3.243], [-8.647, 6.115, -3.243], [0.0, 6.115, -3.243], [-4.324, 4.586, -1.081], [-4.324, 10.701, -1.081], [0.0, 4.586, -1.081], [-2.162, 9.172, -1.081], [-6.486, 9.172, -1.081], [-2.162, 3.057, -1.081], [-2.162, 7.643, 1.081], [-6.486, 7.643, 1.081], [-2.162, 1.529, 1.081], [-4.324, 6.115, 1.081], [-8.647, 6.115, 1.081], [0.0, 6.115, 1.081], [-4.324, 4.586, 3.243], [-4.324, 10.701, 3.243], [0.0, 4.586, 3.243], [-2.162, 9.172, 3.243], [-6.486, 9.172, 3.243], [-2.162, 3.057, 3.243], [-2.162, 7.643, 5.405], [-6.486, 7.643, 5.405], [-2.162, 1.529, 5.405], [-4.324, 6.115, 5.405], [-8.647, 6.115, 5.405], [0.0, 6.115, 5.405], [-2.169, 3.084, 7.544], [2.164, 3.093, 7.547], [-4.328, 4.584, 7.551], [-4.3, 10.695, 7.567], [-0.002, 4.602, 7.562], [-2.142, 9.093, 7.64], [-0.107, 6.255, 9.633], [-8.614, 6.144, 9.7], [-4.157, 6.164, 9.681], [-6.426, 7.602, 9.646], [2.166, 7.635, 9.697], [-2.161, 7.793, 9.886], [-2.294, 3.291, 11.618], [2.177, 3.091, 11.674], [0.007, 4.579, 11.774], [-4.497, 4.612, 11.802], [-4.318, 10.733, 11.928], [-1.853, 7.402, 14.078], [-2.613, 10.326, 14.029], [3.634, 5.802, 14.143], [-6.592, 7.804, 14.108], [-2.64, 1.94, 14.12], [-4.139, 5.606, 14.155], [0.812, 5.052, 14.189], [-0.073, 7.476, 16.29], [2.141, 5.962, 16.316], [-5.803, 5.423, 16.289], [1.394, 3.442, 16.311], [-2.225, 9.05, 16.331], [-3.645, 3.923, 16.35], [-7.967, 6.973, 16.412], [-5.064, 8.006, 16.409], [-2.937, 6.457, 16.426], [-4.347, 10.532, 16.413], [-0.777, 4.91, 16.405], [-1.437, 2.424, 16.463], [-0.742, 9.522, 18.564], [-6.503, 7.492, 18.618], [0.685, 5.471, 18.571], [-5.796, 10.035, 18.603], [-2.915, 11.061, 18.605], [1.42, 8.003, 18.643], [-4.365, 5.952, 18.645], [-1.473, 6.988, 18.653], [3.563, 6.477, 18.656], [0.001, 2.91, 18.659], [-3.61, 8.501, 18.659], [-2.198, 4.428, 18.628], [-4.345, 10.55, 20.919], [-5.067, 8.006, 20.918], [-5.788, 5.454, 20.899], [2.141, 5.964, 20.917], [1.418, 3.416, 20.896], [-7.949, 6.979, 20.925], [-0.029, 7.493, 20.895], [-0.743, 4.943, 20.927], [-1.465, 2.405, 20.918], [-2.191, 9.026, 20.926], [-2.906, 6.465, 20.92], [-3.631, 3.925, 20.93], [-5.776, 10.041, 23.208], [-6.506, 7.497, 23.201], [-2.9, 11.061, 23.228], [0.703, 5.45, 23.184], [-0.01, 2.905, 23.211], [3.587, 6.471, 23.196], [-1.463, 6.982, 23.214], [-2.184, 4.435, 23.205], [1.418, 7.997, 23.202], [-3.621, 8.51, 23.208], [-4.352, 5.966, 23.201], [-0.741, 9.535, 23.193]]}}], "notes_on_the_results": {"notes": ["in cells 1 and 2 the two interfaces together are rich in the semiconductor's anions, as the search could choose among a face's endings and add atoms; a real contact with fewer to draw on could have another barrier", "the search could add or remove atoms at the chemical potentials given, as if from a reservoir, and the interface energy includes what that gained; had the two crystals been their only source, with pure elements left over, the same cells would give 1.92 J/m², or less if those elements reacted in turn", "the calculated gap is 0.2 to 0.4 eV narrower than the measured one"]}, "run_times": ["structure search with the learned potential PET-MAD, 3 runs (101 to 151 atoms): 447 to 771 s each on 16 vCPUs (AMD EPYC, Intel Xeon).", "r²SCAN relaxation in our DFT code, 3 runs (101 to 151 atoms): 359 to 423 s each on 16 vCPUs (AMD EPYC, Intel Xeon).", "r²SCAN single point in our DFT code (142 atoms): 1,297 s on 16 vCPUs (AMD EPYC).", "r²SCAN single point in our DFT code (101 atoms): 226 s on 16 vCPUs (AMD EPYC).", "r²SCAN single point in our DFT code (151 atoms): 222 s on 60 vCPUs (AMD EPYC)."]}